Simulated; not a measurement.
{"formula": "KLa2NbO6", "space_group": "C2/m", "property": "orbital make-up of the electronic states", "method": {"name": "r²SCAN, with Löwdin's projections of the states", "program": "our DFT code", "known_error": "In our tests on 61 crystals, our DFT code and VASP agreed within 0.05 eV on a centre and 1 point on a share nine times in ten, but another choice of orbitals often changes a share by 10 to 60% of itself, and typically moves a centre by 0.1 eV, or by 0.3 for an early metal's d and 0.7 for a metal's p."}, "notes": ["Our DFT code projects the states on free atoms' orbitals, made orthogonal by Löwdin's method, and our own script averages over energy, so counts and shares are approximate.", "A shell's centre is the mean energy of the middle 80% of its filled states, over all its element's atoms, and its marks are the means around their 10% and 90% points. Its count includes its share of the bonds, so a formally empty shell has one too.", "What a shell has below the lowest energy that is counted, as in the 2s bands of N, O and F, is left out, so its count can be short.", "Energies are from the valence-band top, and states are counted down to −12 eV, or −17 for K 3p. A shell may have gaps between its marks, so its centre is a mean and needn't be a level. Weight in a distant band can pull a mark far out, and the centre too.", "The shares of the highest filled and the lowest empty state are means over any states that are degenerate with them. Those within 0.3 eV can differ, since a flatter band nearby can outweigh that state.", "The rest of the states lies in shells that aren't named, such as most elements' outer s, or in no orbital, as between the atoms. Most metals' empty p shells aren't projected on, so their neighbours' counts and shares take in part of that weight.", "The d shell of La is wide enough to take in part of the neighbours' states, so its weight in the filled states can be too high.", "The f shell of La is empty in the free atom, so its count is mixed in from other states, and its weight in the filled states depends much on the projection.", "r²SCAN puts the empty f levels of La too low, so their share of the lowest empty states can be too high.", "The remaining notes are on the crystal's structure and ground state.", "In a wide-gap oxide of Ti, V, Nb, Ta, Mo or W, the gap in r²SCAN is typically 0 to 15% below the measured edge of absorption, by our tests."], "structure": {"cell": {"a": 12.763, "b": 5.788, "c": 8.9, "beta": 106.1}, "sites": [["K", "4i", 0.1149, 0, 0.4818], ["La", "4i", 0.1299, 0, 0.9279], ["La", "4i", 0.4105, 0, 0.7931], ["Nb", "4i", 0.3411, 0, 0.2973], ["O", "4g", 0, 0.2524, 0], ["O", "4i", 0.3224, 0, 0.4942], ["O", "8j", 0.0489, 0.2702, 0.7058], ["O", "8j", 0.2375, 0.2307, 0.1691]], "relaxed_in": "r²SCAN", "starting_structure": "a calculated one from the Materials Project"}, "values": {"filled_shells": {"K 3p": {"electrons_per_atom": 5.9, "centre_eV": -12.0, "lower_mark_eV": -12.3, "upper_mark_eV": -11.6}, "La 5d": {"electrons_per_atom": 1.1, "centre_eV": -2.02, "lower_mark_eV": -3.3, "upper_mark_eV": -0.7}, "La 4f": {"electrons_per_atom": 0.2, "centre_eV": -0.98, "lower_mark_eV": -2.5, "upper_mark_eV": -0.2}, "Nb 4d": {"electrons_per_atom": 2.6, "centre_eV": -3.11, "lower_mark_eV": -3.5, "upper_mark_eV": -2.4}, "O 2p": {"electrons_per_atom": 4.8, "centre_eV": -1.59, "lower_mark_eV": -3.2, "upper_mark_eV": -0.3}}, "shares_within_0.3_eV_of_the_valence_band_top_percent": {"O 2p": 92, "La 4f": 3, "La 5d": 2, "the rest": 3}, "shares_within_0.3_eV_of_the_conduction_band_bottom_percent": {"Nb 4d": 33, "La 5d": 33, "O 2p": 16, "La 4f": 11, "the rest": 7}, "shares_of_the_highest_filled_state_percent": {"O 2p": 92, "La 4f": 3, "La 5d": 1, "the rest": 4}, "shares_of_the_lowest_empty_state_percent": {"La 5d": 51, "Nb 4d": 18, "O 2p": 16, "La 4f": 10, "the rest": 7}}, "ground_state": {"method": "r²SCAN", "program": "our DFT code", "energy_above_hull_meV_per_atom": 0, "magnetic_order": "none"}, "notes_on_the_results": {"notes": ["The highest energy at which K 3p holds most of the states is −11.61 eV, and the next band begins 7.95 eV above that."]}, "run_times": {"this_property": ["Our DFT code, r²SCAN single point with density of states (20 atoms, 75 k-points, 847-point k-mesh for the density of states): 57 s on 16 vCPUs (AMD EPYC)."]}}